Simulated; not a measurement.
{"formula": "CaMg2Zn2Ga2", "space_group": "R-3m", "property": "plasma frequency and Fermi velocity", "method": {"name": "r²SCAN", "program": "The DFT code and BoltzTraP2 26.3.1", "known_error": "In our tests on 28 metals, its plasma frequencies missed the measured ones by 13% in the median and were mostly too high, most of all in the magnets Fe and FeSn, at 1.7 and 2.6 times the measured."}, "notes": ["BoltzTraP2 interpolated the bands from 169 irreducible k-points. The sums over the Fermi surface are at 300 K, without spin–orbit coupling. The plasma frequency is Drude's, unscreened. All electrons are taken to have one mean free path λ, which isn't calculated. Correlations that make electrons heavier are left out."], "values": {"plasma_frequency_eV": 4.39, "rms_fermi_velocity_1e5_m_per_s": 8.06, "resistivity_times_mean_free_path_1e-16_ohm_m2": 21.1, "lowest_plasma_frequency_eV": 3.34, "highest_plasma_frequency_eV": 4.83, "resistivity_times_mean_free_path_along_best_axis_1e-16_ohm_m2": 18.2, "resistivity_times_mean_free_path_along_worst_axis_1e-16_ohm_m2": 31.2}, "structure": {"cell": {"a": 4.35, "c": 25.686}, "sites": [["Ca", "3a", 0, 0, 0], ["Mg", "6c", 0, 0, 0.1343], ["Zn", "6c", 0, 0, 0.4147], ["Ga", "6c", 0, 0, 0.2515]], "relaxed_in": "r²SCAN", "starting_structure": "a calculated one from the Alexandria database"}, "ground_state": {"method": "r²SCAN", "program": "dft", "energy_above_hull_meV_per_atom": 15, "magnetic_order": "none"}, "notes_on_the_results": {"notes": ["The plasma frequency is 4.83 eV in the ab plane and 3.34 along c, with a root mean square of 4.39. On their own k-mesh, these sums have 0.23 states per eV and atom at the Fermi level.", "The resistivity times λ is 18.2 × 10⁻¹⁶ Ω m² in the ab plane and 31.2 along c, with a harmonic mean of 21.1."]}, "run_times": {"this_property": ["r²SCAN single point with band energies, 2 runs (7 atoms, 392 k-points): 14 s (bands at 66 k-points) and 22 s (bands at 169 k-points) on 4 vCPUs (AMD EPYC).", "r²SCAN single point with band energies (7 atoms, 392 k-points, bands at 320 k-points): 11 s on 16 vCPUs (AMD EPYC).", "BoltzTraP2, band interpolation and Boltzmann transport, 2 runs (7 atoms, 5 bands): 10 s (66 irreducible k-points) and 12 s (169 irreducible k-points) on 4 vCPUs (AMD EPYC).", "Together these used 6.8 vCPU-minutes."]}}